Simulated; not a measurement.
{"title": "Oxidant's insertion, on α-cristobalite SiO₂(101) with 4.9 single silanols per nm²: first SiHCl₃ binds at O–H and loses Cl as HCl; and in this step N₂O puts one oxygen into the grafted atom's bond to H", "sort": "oxidant's insertion", "process": "Steps of this sort occur in a co-reactant's half-cycle of atomic layer deposition. These molecules and this surface are one of many combinations that were calculated for comparison, and need not be a working process.", "equation": "O–SiHCl₂* + N₂O → O–SiCl₂(OH)* + N₂", "notation": "A star marks what is bound to the surface. The atoms before a grafted atom count the surface's hydrogens that its ligands have taken, and it may be bonded to more.", "surface": "α-cristobalite SiO₂(101) with 4.9 single silanols per nm², carrying the product of O–H* + SiHCl₃ → O–SiHCl₂* + HCl. Its Si atom is bonded to one O of the face's own", "molecules": ["SiHCl₃, trichlorosilane (TCS)", "N₂O, nitrous oxide"], "series": [{"series": "on α-cristobalite SiO₂(101) with 4.9 single silanols per nm²: first a precursor of Si binds at O–H and loses Cl as HCl; and in this step N₂O puts one oxygen into the grafted atom's bond to H", "what_changes": "the rest of the precursor", "here": "SiHCl₃"}, {"series": "on α-cristobalite SiO₂(101) with 4.9 single silanols per nm²: first SiHCl₃ binds at O–H and loses Cl as HCl; and in this step a molecule puts one oxygen into the grafted atom's bond to H", "what_changes": "the molecule", "here": "N₂O"}], "method": {"slab": "The slab was cut from the bulk crystal, with two sheets of tetrahedra. Its lowest layers are held at the bulk's places, and their cut bonds are capped with H. Its top was annealed with the learned potential PET-MAD-S 1.6, and r²SCAN+rVV10 then chose among several forms. The cell has r²SCAN+rVV10's own lattice constants. For this record DFT relaxed all but the 40 held atoms of the slab's 115 (Si₃₃H₁₆O₆₄Cl₂), in a periodic cell of 12.86 by 12.86 Å at 99° (1.63 nm²) that is 27.5 Å high. Any DFT that went into making the slab beforehand, as for its lattice constants, was done in our DFT code, another plane-wave PAW code.", "dft": "Plane-wave PAW DFT in VASP 6.6.1, with a cutoff of 500 eV, the Γ point alone, Gaussian smearing of 0.01 eV and a dipole correction. Each gas is one molecule in a box, at the same cutoff. The PAW datasets are VASP's Cl_h, H_GW, N_GW_new, O_GW_new and Si, whose projectors are applied in real space on slabs. Structures were converged on r²SCAN+rVV10's own forces, to 0.03 eV/Å unless a doubt says otherwise, by our optimiser, in which a learned potential only chooses the next point. Each energy is then a single point from a fresh start, with its total moment held at a whole number. Where a closed shell on a slab had orbitals that polarise easily, or a narrow gap, a start with opposed moments was tried too, and a triplet if that won, if the gap was narrow or, in r²SCAN+rVV10, if one atom had filled and empty levels close together. A molecule with a small gap was tried at other total moments. Other methods began from r²SCAN+rVV10's moments, and on a slab kept an open shell's total. The lowest state is given, and that search can miss a lower one. The values in HSE06-D3(BJ), rev-vdW-DF2 and RPBE are such single points on r²SCAN+rVV10's structures, and not those methods' own minima or saddles. RPBE has no dispersion term, so can put a state that dispersion binds, as it does a large adsorbed molecule, far too high. Short launches in RPBE start each run, seed its spins, and print the charges of r²SCAN+rVV10's orbitals, which they then hold still. Their energies and forces, of which VASP can warn, aren't used.", "search": "Paths were searched with the potential PET-MAD (PET-MAD-S 1.6, learned from r²SCAN without spin), with D3(BJ) added. From 1 choice of reacting atoms it relaxed 255 poses with the bonds half made, tried to climb from 33 of them to saddles, and drove the bonds from 20 other starts, and found 19 paths, repeats included. A second learned potential made 140 further searches for saddles and relaxed 200 poses of the adsorbed gas. 6 of the lowest paths were then tried in DFT. The record gives one that runs downhill from the gas if there is one, and otherwise the lowest, preferring those without side reactions. Each saddle has a negative curvature in DFT, and was followed down on both sides. A lower path, or another reaction altogether, may exist. Any barrier between the gas and the path's start wasn't searched for in DFT.", "clusters": "A value “on a cluster” is the slab's in HSE06-D3(BJ), plus the named method's less HSE06-D3(BJ)'s on H2Cl2N2O2Si, which is cut from each structure around the reacting atoms, with H on its 1 cut bonds. A gas is its own cluster. Those runs are PySCF's, all-electron and scalar-relativistic (X2C), with density fitting and no counterpoise correction. The functionals are in x2c-TZVPPall with added diffuse functions, and the VV10 and rVV10 terms are evaluated on densities that were converged without them. CCSD(T) is on restricted Hartree–Fock orbitals in x2c-TZVPPall, with a frozen core, and without the empty natural orbitals that MP2 and HSE06 hardly fill. MP2 adds those orbitals and the step to x2c-QZVPPall with diffuse functions, without extrapolating. Whatever the cluster leaves out, such as most of a molecule's binding by dispersion, stays the hybrid's. As a test of the cut, the change from r²SCAN+rVV10 to HSE06-D3(BJ) in the barrier differs by 0.07 eV between cluster and slab, or 3% of that value. In six other cases, ωB97M-V's values on a cluster lay a mean 0.07 eV (6%) from its values on the whole slab in our DFT code, mostly binding more, and 0.19 eV (25%) for one adsorption.", "zero_point_terms": "They are harmonic, from the vibrations of 8 atoms at and around the reacting bonds, with all the others held. Each is for r²SCAN+rVV10's own states, and needn't suit a method whose value is between others. DFT's are from central differences of 0.03 Å, which soften the turning of an X–H, so that a free H₂'s or HF's reads up to about 200i cm⁻¹. "}, "known_errors": ["This sort of step hasn't been checked against measurements. Where 17 of our saddles' energies from the gas were set against experiments, mostly for small molecules on silicon and metals, r²SCAN+rVV10 was off by 0.38 eV on average (70% of their mean size), and too low in 16. On the same structures the error was 0.30 eV (55%) in rev-vdW-DF2, 0.28 eV (51%) in RPBE. These checks, and any counts of repeated searches, are from calculations in our DFT code, another code. On our DFT code's structures for 81 cases, VASP's barriers and energies differed from that code's by a mean 0.016 eV in r²SCAN+rVV10 (1.4% of their mean size), by 0.009 eV or less in HSE06-D3(BJ) and RPBE (under 1%), and by 0.031 eV in rev-vdW-DF2 (3%). In the 38 quickest of 64 cases that were repeated whole, r²SCAN+rVV10's values differed by a median 0.013 eV (1%). But three of those searches ended with another path or site, and had values up to fourfold, or 1.5 eV, apart.", "In 97 random steps of this kind, searched with one potential, a second search with twice the tries found a path more than 0.1 eV lower, or one with no barrier, in 16, where barriers averaged 0.9 eV. Three slower ones hadn't ended, and neither search can find a mechanism that wasn't among its routes.", "In our DFT code, a finer k-mesh moved barriers and reaction energies by under 0.01 eV on average (under 1%), and by 0.17 eV at most.", "Energies are electronic ones, extrapolated to no smearing, with no zero-point, thermal or entropy terms and no spin–orbit coupling. They hold for this slab and coverage, and the slab's size wasn't varied for this case."], "reacting_bonds": {"site_and_mechanism": "with the oxygen entering the bond", "bonds_to_form": ["Si112–O118", "H113–O118"], "bonds_to_break": ["Si112–H113", "O118–N117"]}, "outcome": "One saddle was found on the path.", "values": [{"quantity": "barrier", "definition": "The energy of the saddle less that of the adsorbed complex. The path itself starts 0.05 eV above the latter, and no barrier between those two was calculated.", "eV": {"r²SCAN+rVV10": 2.05, "CCSD(T) on a cluster": 2.1, "HSE06-D3(BJ)": 2.19, "rev-vdW-DF2": 1.91, "RPBE": 2.03, "ωB97M-V on a cluster": 2.06}, "agreement": "The slab's 3 methods with dispersion span 0.28 eV, or 14% of r²SCAN+rVV10's value.", "zero_point_term_to_add_eV": {"r²SCAN+rVV10": -0.1}}, {"quantity": "saddle's energy from the gas", "definition": "The energy of the saddle less that of the reactants apart. It's negative where the saddle lies below the gas's level.", "eV": {"r²SCAN+rVV10": 1.78, "CCSD(T) on a cluster": 1.85, "HSE06-D3(BJ)": 1.92, "rev-vdW-DF2": 1.68, "RPBE": 2.1, "ωB97M-V on a cluster": 1.8}, "agreement": "The slab's 3 methods with dispersion agree on the sign, and span 0.24 eV, or 13% of r²SCAN+rVV10's value. RPBE, without dispersion, has the same sign as r²SCAN+rVV10.", "zero_point_term_to_add_eV": {"r²SCAN+rVV10": -0.08}}, {"quantity": "reverse barrier", "definition": "The energy of the saddle less that of the path's end.", "eV": {"r²SCAN+rVV10": 5.71, "CCSD(T) on a cluster": 6.4, "HSE06-D3(BJ)": 5.97, "rev-vdW-DF2": 5.31, "RPBE": 5.47, "ωB97M-V on a cluster": 6.36}, "agreement": "The slab's 3 methods with dispersion span 0.66 eV, or 12% of r²SCAN+rVV10's value.", "zero_point_term_to_add_eV": {"r²SCAN+rVV10": -0.09}}, {"quantity": "largest rise", "definition": "Each method's own largest rise from one state to a later one, between the reactants and the products, among the states that it calculated. In r²SCAN+rVV10 it's from the adsorbed complex to the saddle.", "eV": {"r²SCAN+rVV10": 2.05, "CCSD(T) on a cluster": 2.1, "HSE06-D3(BJ)": 2.19, "rev-vdW-DF2": 1.91, "RPBE": 2.1, "ωB97M-V on a cluster": 2.06}, "agreement": "The slab's 3 methods with dispersion span 0.28 eV, or 14% of r²SCAN+rVV10's value.", "zero_point_term_to_add_eV": {"r²SCAN+rVV10": -0.1}}, {"quantity": "adsorption energy", "definition": "The energy of the adsorbed complex less that of the reactants apart. It's negative where the gas binds, before it reacts. Only places near the reacting sites were searched.", "eV": {"r²SCAN+rVV10": -0.28, "CCSD(T) on a cluster": -0.26, "HSE06-D3(BJ)": -0.27, "rev-vdW-DF2": -0.23, "RPBE": 0.08, "ωB97M-V on a cluster": -0.26}, "agreement": "The slab's 3 methods with dispersion agree on the sign, and span 0.05 eV, or 18% of r²SCAN+rVV10's value. RPBE, without dispersion, has the opposite sign to r²SCAN+rVV10.", "zero_point_term_to_add_eV": {"r²SCAN+rVV10": 0.02}}, {"quantity": "reaction energy", "definition": "The energy of the products apart less that of the reactants apart. It's negative where the step releases energy. The surface after was relaxed from this path's end, and may not be in its lowest form.", "eV": {"r²SCAN+rVV10": -3.82, "CCSD(T) on a cluster": -4.43, "HSE06-D3(BJ)": -3.92, "rev-vdW-DF2": -3.52, "RPBE": -3.48, "ωB97M-V on a cluster": -4.43}, "agreement": "The slab's 3 methods with dispersion agree on the sign, and span 0.40 eV, or 10% of r²SCAN+rVV10's value. RPBE, without dispersion, has the same sign as r²SCAN+rVV10.", "zero_point_term_to_add_eV": {"r²SCAN+rVV10": -0.01}}, {"quantity": "reaction energy to the lowest product found", "definition": "The same equation's energy, to the lowest product of a separate search over sites and conformers, which a learned potential proposed and DFT relaxed. No path to that product was calculated. This case's series take this value. Its route or site, before it relaxed: with the oxygen entering the bond. In it Si112 is bonded to O105, O118, Cl114 and Cl115; H113 is bonded to O118; O118 is bonded to H113 and Si112.", "eV": {"r²SCAN+rVV10": -4.22, "HSE06-D3(BJ)": -4.28, "rev-vdW-DF2": -3.9, "RPBE": -3.69}, "agreement": "The slab's 3 methods with dispersion agree on the sign, and span 0.38 eV, or 9% of r²SCAN+rVV10's value. RPBE, without dispersion, has the same sign as r²SCAN+rVV10."}, {"quantity": "reaction energy before anything leaves", "definition": "The energy of the path's end less that of the reactants apart.", "eV": {"r²SCAN+rVV10": -3.94, "CCSD(T) on a cluster": -4.55, "HSE06-D3(BJ)": -4.05, "rev-vdW-DF2": -3.63, "RPBE": -3.36, "ωB97M-V on a cluster": -4.56}, "agreement": "The slab's 3 methods with dispersion agree on the sign, and span 0.42 eV, or 11% of r²SCAN+rVV10's value. RPBE, without dispersion, has the same sign as r²SCAN+rVV10.", "zero_point_term_to_add_eV": {"r²SCAN+rVV10": 0.01}}, {"quantity": "desorption energy of what leaves", "definition": "The energy of the products apart less that of the path's end. It includes the surface's relaxation afterwards, and no barrier to it was searched for.", "eV": {"r²SCAN+rVV10": 0.12, "CCSD(T) on a cluster": 0.12, "HSE06-D3(BJ)": 0.13, "rev-vdW-DF2": 0.11, "RPBE": -0.12, "ωB97M-V on a cluster": 0.12}, "agreement": "The slab's 3 methods with dispersion agree on the sign, and span 0.02 eV, or 17% of r²SCAN+rVV10's value. RPBE, without dispersion, has the opposite sign to r²SCAN+rVV10.", "zero_point_term_to_add_eV": {"r²SCAN+rVV10": -0.01}}], "rate_constants": {"about": "log₁₀ of rates in s⁻¹ over one saddle at one site, by harmonic transition-state theory. Each takes its method's energies, and r²SCAN+rVV10's quantum vibrations of the atoms that the zero-point terms cover, with those under 50 cm⁻¹ raised to that. The spread is that of the methods with dispersion. It isn't the whole error, since tunnelling, other paths, anharmonic motion and the other atoms' entropy are left out. None is given where a barrier is too low for the theory, or from a molecule that the method binds by under 3kT. They haven't been checked against measurements, and aren't rates of growth or etching.", "tables": [{"of": "From the gas over the saddle. It's for a free site and an ideal gas at 1 Torr, and holds while adsorbed molecules mostly desorb again. None is given where they would mostly fill the site.", "rates": [{"celsius": 100, "log10_per_second": {"r²SCAN+rVV10": -20.4, "CCSD(T) on a cluster": -21.4, "HSE06-D3(BJ)": -22.4, "rev-vdW-DF2": -19.1, "RPBE": -24.9, "ωB97M-V on a cluster": -20.8}, "spread_in_decades": 3.3}, {"celsius": 200, "log10_per_second": {"r²SCAN+rVV10": -15.4, "CCSD(T) on a cluster": -16.2, "HSE06-D3(BJ)": -17.0, "rev-vdW-DF2": -14.4, "RPBE": -18.9, "ωB97M-V on a cluster": -15.7}, "spread_in_decades": 2.6}, {"celsius": 300, "log10_per_second": {"r²SCAN+rVV10": -12.1, "CCSD(T) on a cluster": -12.7, "HSE06-D3(BJ)": -13.4, "rev-vdW-DF2": -11.3, "RPBE": -15.0, "ωB97M-V on a cluster": -12.3}, "spread_in_decades": 2.1}, {"celsius": 400, "log10_per_second": {"r²SCAN+rVV10": -9.8, "CCSD(T) on a cluster": -10.3, "HSE06-D3(BJ)": -10.9, "rev-vdW-DF2": -9.0, "RPBE": -12.2, "ωB97M-V on a cluster": -10.0}, "spread_in_decades": 1.9}]}, {"of": "From the adsorbed complex over the saddle. The molecule can desorb instead, so this doesn't rank gases by how readily they react.", "rates": [{"celsius": 100, "log10_per_second": {"r²SCAN+rVV10": -14.3, "CCSD(T) on a cluster": -14.9, "HSE06-D3(BJ)": -16.1, "rev-vdW-DF2": -12.3, "RPBE": null, "ωB97M-V on a cluster": -14.3}, "spread_in_decades": 3.8}, {"celsius": 200, "log10_per_second": {"r²SCAN+rVV10": -8.6, "CCSD(T) on a cluster": -9.1, "HSE06-D3(BJ)": -10.1, "rev-vdW-DF2": -7.1, "RPBE": null, "ωB97M-V on a cluster": -8.7}, "spread_in_decades": 3.0}, {"celsius": 300, "log10_per_second": {"r²SCAN+rVV10": -4.9, "CCSD(T) on a cluster": -5.4, "HSE06-D3(BJ)": -6.2, "rev-vdW-DF2": -3.7, "RPBE": null, "ωB97M-V on a cluster": -5.0}, "spread_in_decades": 2.5}, {"celsius": 400, "log10_per_second": {"r²SCAN+rVV10": -2.3, "CCSD(T) on a cluster": -2.7, "HSE06-D3(BJ)": -3.4, "rev-vdW-DF2": -1.3, "RPBE": null, "ωB97M-V on a cluster": -2.4}, "spread_in_decades": 2.1}]}, {"of": "Backwards from the path's end over the saddle. The molecule can desorb instead, so this doesn't rank gases by how readily they react.", "rates": [{"celsius": 100, "log10_per_second": {"r²SCAN+rVV10": -64.8, "CCSD(T) on a cluster": -74.0, "HSE06-D3(BJ)": -68.3, "rev-vdW-DF2": -59.4, "RPBE": null, "ωB97M-V on a cluster": -73.6}, "spread_in_decades": 14.6}]}]}, "notes": ["HSE06-D3(BJ)'s exact exchange is on VASP's coarser grid (PRECFOCK = Fast). "], "states": {"about": "All of these are r²SCAN+rVV10's, unless a key names another method. An atom's number is its place in the cell, and a bonded neighbour is any atom within about 1.3 times the sum of the covalent radii, which at a saddle can be a mere contact. Energies count from the surface before the step, with any arriving gas far away. An imaginary wavenumber is from DFT's curvature along a direction that the optimiser's model gave, so its size is roughly a lower limit. Stiff vibrations are the harmonic ones above 1300 cm⁻¹, of the atoms around the reacting bonds alone. A slab's gap and edges are those of the whole thin slab at its k-points, surface states and underside included, so they aren't the material's own. Where a molecule has no bound empty level, its LUMO is a state of its box. The dipole is the whole cell's, and is positive where its positive end is on top. Bader's charges are from VASP's smooth valence density, in basins that critic2 found, and in tests lay up to 0.23 e from those of our DFT code (about 6% of Si's, and 10% of H's). Bader's charges are left out where their basins were doubtful, and on a slab with covalent bonds between like atoms, where their signs can mislead. Hirshfeld's are on another scale, and are usually several times smaller. ", "in_order": [{"state": "the surface before the step", "is": "a minimum", "lengths_Å": {"Si112–H113": 1.46}, "stiff_vibrations_per_cm": [2312], "bonded_neighbours_Å": {"Si112": "H113 1.46, O105 1.60, Cl115 2.04, Cl114 2.05", "H113": "Si112 1.46"}, "bader_charges_e": {"Si112": 2.92, "H113": -0.6}, "hirshfeld_charges_e": {"Si112": 0.43, "H113": -0.06}, "gap_eV": {"r²SCAN+rVV10": 6.71, "HSE06-D3(BJ)": 7.79}, "band_edges_from_the_vacuum_eV": {"r²SCAN+rVV10": {"highest_filled": -8.08, "lowest_empty": -1.37}, "HSE06-D3(BJ)": {"highest_filled": -9.01, "lowest_empty": -1.22}}, "dipole_e_Å": 0.06}, {"state": "the arriving gas", "is": "a molecule of N₂O", "lengths_Å": {"O118–N117": 1.18}, "stiff_vibrations_per_cm": [1355, 2382], "bonded_neighbours_Å": {"N117": "N116 1.13, O118 1.18", "O118": "N117 1.18"}, "bader_charges_e": {"N117": 0.11, "O118": -0.4}, "hirshfeld_charges_e": {"N117": 0.21, "O118": -0.12}, "homo_lumo_gap_eV": {"r²SCAN+rVV10": 7.38, "HSE06-D3(BJ)": 8.59}}, {"state": "the adsorbed complex", "is": "a minimum off the path, the lowest that was found with the gas whole, which may lie at another site", "energy_eV": -0.28, "lengths_Å": {"O118–N117": 1.18, "N116–H103": 2.25, "N117–O100": 3.02}, "stiff_vibrations_per_cm": [1370, 2310, 2394], "bonded_neighbours_Å": {"O100": "H104 0.97, Si76 1.63", "H103": "O99 0.96", "N116": "N117 1.13", "N117": "N116 1.13, O118 1.18", "O118": "N117 1.18"}, "bader_charges_e": {"O100": -1.54, "H103": 0.66, "N116": 0.24, "N117": 0.15, "O118": -0.39, "sum over the atoms from the gas": -0.01}, "hirshfeld_charges_e": {"O100": -0.29, "H103": 0.15, "N116": -0.06, "N117": 0.22, "O118": -0.08}, "gap_eV": {"r²SCAN+rVV10": 6.43, "HSE06-D3(BJ)": 7.77}, "dipole_e_Å": 0.14}, {"state": "the path's start", "is": "a minimum", "energy_eV": -0.23, "lengths_Å": {"Si112–O118": 3.27, "H113–O118": 2.94, "Si112–H113": 1.47, "O118–N117": 1.18}}, {"state": "the saddle", "is": "a saddle", "energy_eV": 1.78, "lengths_Å": {"Si112–O118": 1.84, "H113–O118": 1.68, "Si112–H113": 1.54, "O118–N117": 1.51}, "angles_deg": {"H113–Si112–O118": 59, "N117–O118–Si112": 129, "Si112–H113–O118": 69, "N117–O118–H113": 174}, "imaginary_wavenumber_per_cm": 911, "stiff_vibrations_per_cm": [1954, 2318], "bonded_neighbours_Å": {"Si112": "H113 1.54, O105 1.61, O118 1.84, Cl115 2.04, Cl114 2.15", "H113": "Si112 1.54", "N117": "N116 1.11, O118 1.51", "O118": "N117 1.51, Si112 1.84"}, "bader_charges_e": {"Si112": 2.97, "H113": -0.4, "N117": 0.05, "O118": -0.6}, "hirshfeld_charges_e": {"Si112": 0.39, "H113": -0.03, "N117": 0.18, "O118": -0.11}, "gap_eV": {"r²SCAN+rVV10": 3.19, "HSE06-D3(BJ)": 4.55}, "dipole_e_Å": 0.03}, {"state": "the path's end", "is": "a minimum", "energy_eV": -3.94, "lengths_Å": {"Si112–O118": 1.61, "H113–O118": 0.96, "Si112–H113": 2.25, "O118–N117": 4.02}, "stiff_vibrations_per_cm": [2473, 3861], "bonded_neighbours_Å": {"Si112": "O105 1.58, O118 1.61, Cl115 2.02, Cl114 2.07", "H113": "O118 0.96", "N117": "N116 1.10", "O118": "H113 0.96, Si112 1.61"}, "hirshfeld_charges_e": {"Si112": 0.48, "H113": 0.19, "N117": 0.0, "O118": -0.28}, "gap_eV": {"r²SCAN+rVV10": 6.33, "HSE06-D3(BJ)": 7.46}, "dipole_e_Å": 0.32}, {"state": "the surface after the step", "is": "a minimum", "lengths_Å": {"Si112–O118": 1.61, "H113–O118": 0.96, "Si112–H113": 2.25}, "stiff_vibrations_per_cm": [3860], "bonded_neighbours_Å": {"Si112": "O105 1.58, O118 1.61, Cl115 2.02, Cl114 2.07", "H113": "O118 0.96", "O118": "H113 0.96, Si112 1.61"}, "bader_charges_e": {"Si112": 3.09, "H113": 0.69, "O118": -1.46}, "hirshfeld_charges_e": {"Si112": 0.48, "H113": 0.19, "O118": -0.28}, "gap_eV": {"r²SCAN+rVV10": 6.46, "HSE06-D3(BJ)": 7.44}, "band_edges_from_the_vacuum_eV": {"r²SCAN+rVV10": {"highest_filled": -7.65, "lowest_empty": -1.19}, "HSE06-D3(BJ)": {"highest_filled": -8.59, "lowest_empty": -1.16}}, "dipole_e_Å": 0.34}, {"state": "the leaving gas", "is": "a molecule of N₂", "stiff_vibrations_per_cm": [2479], "bonded_neighbours_Å": {"N117": "N116 1.10"}, "hirshfeld_charges_e": {"N117": 0.0}, "homo_lumo_gap_eV": {"r²SCAN+rVV10": 9.08, "HSE06-D3(BJ)": 10.75}}]}, "structures": {"about": "Positions in Å of the reacting groups and the atoms that hold them, with the vacuum along +z. The slab is periodic in its plane, so two bonded atoms may be printed a cell apart. The minima and saddles are r²SCAN+rVV10's.", "the path's start": "O105 4.92 11.64 14.23; Si112 4.18 11.71 15.66; H113 3.11 12.70 15.73; Cl114 3.36 9.85 16.00; Cl115 5.54 12.06 17.12; N116 7.30 14.97 15.65; N117 6.21 14.89 15.38; O118 5.06 14.80 15.09", "the saddle": "O105 4.88 11.58 14.13; Si112 4.94 11.52 15.74; H113 4.14 12.44 16.68; Cl114 3.48 9.96 16.01; Cl115 6.62 10.61 16.42; N116 7.63 14.59 15.73; N117 6.73 13.95 15.61; O118 5.46 13.26 16.04", "the path's end": "O105 4.91 11.61 14.19; Si112 4.80 11.28 15.73; H113 4.33 12.61 17.48; Cl114 3.38 9.79 15.95; Cl115 6.53 10.52 16.46; N116 7.83 14.57 15.35; N117 8.14 13.70 15.94; O118 4.32 12.60 16.52"}, "run_times": ["search for the lowest product with the learned potential PET-MAD and D3(BJ), 2 runs (117 to 118 atoms): 518 to 651 s each on 16 vCPUs (AMD EPYC).", "first guesses at the step's saddles with the learned potential PET-MAD and D3(BJ), 2 runs (117 to 118 atoms): 559 to 794 s each on 16 vCPUs (AMD EPYC).", "relaxations with a learned potential, and not DFT, 3 runs (115 to 118 atoms): 26 to 57 s each on one shared H100.", "checks of the proposed structures with the learned potential PET-MAD and D3(BJ), 3 runs (117 to 118 atoms): 39 to 148 s each on 8 vCPUs (AMD EPYC).", "search for the step's paths with the learned potential PET-MAD and D3(BJ) (118 atoms): 4,658 s on 16 vCPUs (AMD EPYC).", "searches for saddles and their ends with a learned potential, and not DFT, 3 runs (118 atoms): 23 to 82 s each on one shared H100.", "single points of a molecule or a capped cluster in HSE06-D3(BJ), ωB97M-V, r²SCAN+rVV10, in a triple-zeta basis, in PySCF, 7 runs (2 to 9 atoms): 10 to 87 s each on 8 vCPUs (AMD EPYC, Intel Xeon).", "CCSD(T) of a molecule or a capped cluster in a triple-zeta basis, with MP2 in a quadruple-zeta one, in PySCF, 4 runs (2 to 7 atoms): 6 to 50 s each on 8 vCPUs (Intel Xeon).", "CCSD(T) of a molecule or a capped cluster in a triple-zeta basis, with MP2 in a quadruple-zeta one, in PySCF, 3 runs (9 atoms): 87 to 200 s each on 16 vCPUs (AMD EPYC)."]}